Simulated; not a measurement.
{"formula": "La6Ni2Al", "space_group": "Immm", "property": "Bader charges", "method": {"name": "r²SCAN, with Bader's analysis of the density", "program": "our DFT code", "known_error": "In our tests on over 100 crystals, our DFT code's and VASP's mean charges of an element differed by 0.01 e in the median, and by about 0.3 e at most, in perchlorates, where our DFT code's match a calculation with all the electrons."}, "notes": ["Sites are numbered by element in the order of the structure's list, and are given only where an element's atoms differ by 0.05 e or more.", "A Bader charge is not an oxidation state: in a salt it's usually smaller, and in an alloy it also counts how the atoms share the space.", "Our own script averages the atoms' charges, and gives any maximum of the density on a bond between two like atoms of a non-metal or metalloid to those atoms.", "Electrons between the atoms, as in an electride, count as an atom's unless the density has a maximum there."], "structure": {"cell": {"a": 9.487, "b": 10.358, "c": 10.634}, "sites": [["La", "8l", 0, 0.306, 0.2286], ["La", "8m", 0.1869, 0, 0.1647], ["La", "8n", 0.2977, 0.3301, 0], ["Ni", "4g", 0, 0.2228, 0], ["Ni", "4i", 0, 0, 0.3621], ["Al", "2b", 0, 0.5, 0.5], ["Al", "2d", 0.5, 0, 0.5]], "relaxed_in": "r²SCAN", "starting_structure": "a calculated one from the Alexandria database"}, "values": {"mean_charges_e": {"La": 0.76, "Ni": -1.53, "Al": -1.5}, "charges_of_unlike_sites_e": {"La1": 0.54, "La2": 0.84, "La3": 0.9, "Al1": -1.81, "Al2": -1.18}, "mean_basin_volumes_Å3": {"La": 29.5, "Ni": 24.1, "Al": 36.0}}, "ground_state": {"method": "r²SCAN", "program": "our DFT code", "energy_above_hull_meV_per_atom": 10, "magnetic_order": "none"}, "run_times": {"this_property": ["Our DFT code, r²SCAN single point with Bader charges (18 atoms, 192 k-points): 22 s on 16 vCPUs (AMD EPYC)."]}}